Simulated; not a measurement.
{"material": "amorphous SiO₂/largely crystalline HfO₂ with an oxide layer of 75% Tb and 25% Ca", "family": "dipole layers between amorphous silica and largely crystalline hafnia", "design": {"dopant": "Tb", "codopant": "Ca", "share": 25}, "added_cations_1e14_per_cm2": {"Ca": 1.81, "Tb": 5.44}, "method": "Learned potentials made this structure. NEP89 quenched the two films, and PET-MAD relaxed them, and then, with every mass set to 25 u, melted the middle of the stack at 5000 K, held it at 3200 K for 4.5 ps, cooled it to 1400 K in 9 ps and then to 100 K, and relaxed it. r²SCAN in our DFT code at 500 eV (PAW, Γ point, dipole correction) then relaxed it for up to 12 steps, towards 0.12 eV/Å. Atoms tagged 0 stayed where the potentials put them, and those tagged 2 moved as one body. The undoped stacks' and crystalline oxides' values were calculated beforehand in our DFT code, with the same PAW files. A threshold shift is the vacuum step of a blank, which is the same stack with a layer of HfO₂, less this stack's. The learned potential is poor for open 4f shells, so it melted Y in place of Tb, and only the DFT relaxation tells the two apart. There Tb is trivalent, with its 4f electrons held in the core, so their levels are left out of the gap.", "check_against_measurements": "This method missed its check: for six elements, differences between mean shifts were 0.32 V off, where 0.25 was allowed and predicting no change gives 0.44. That supports a large change's direction, and not its size. The other quantities are unchecked. No measured shift was compared for Ca. No measured shift was compared for Tb.", "limits": "There is no silicon channel, gate metal or fixed charge, and the layer was put at the interface by hand. The potentials have no explicit long-range electrostatics. PET-MAD's energies favour large dipoles more than r²SCAN's do, so it probably exaggerates differences between layers. The slab's free faces can set its gap. The melt's height is fixed by an assumed volume for each oxide, which the added thickness mostly repeats.", "note": "This is one small glass. Its step scatters from glass to glass by 0.6 to 1.2 V, depending on the layer, so only the mean of many is a prediction. A state's shares are as our DFT code divides it among the atoms, and another division would give other shares.", "caution": "Some of these results are doubtful; see the notes after them.", "zero_of_the_shifts": "The blank only adds HfO₂ to HfO₂, which should shift nothing, yet its vacuum step lies 0.26 ± 0.05 V from that of the stack with no layer, for an unknown cause. So the zero of these shifts is unsure by about that much, and those from the blank were mostly more negative than the measured ones.", "threshold_shift_of_all_cells_V": {"mean": -0.544, "standard_error": 0.074, "cells": 127, "mean_from_the_stack_with_no_layer": -0.282}, "r2SCAN": {"vacuum_step_hafnia_less_silica_eV": -0.813, "slab_gap_eV": 3.744, "highest_filled_state_shares": {"Si": 0.0, "O": 0.94, "Hf": 0.02, "Tb": 0.03, "Ca": 0.01}, "lowest_empty_state_shares": {"Si": 0.39, "O": 0.58, "Hf": 0.0, "Tb": 0.02, "Ca": 0.01}, "threshold_shift_V": -0.73, "largest_force_left_eV_per_angstrom": 0.073, "dopants": {"Ca": {"effective_coordination_number": 4.17, "oxygen_bond_angstrom": 2.326, "share_of_its_oxygens_on_Si": 0.5, "share_of_its_oxygens_on_Hf": 0.38}, "Tb": {"effective_coordination_number": 5.03, "oxygen_bond_angstrom": 2.275, "share_of_its_oxygens_on_Si": 0.48, "share_of_its_oxygens_on_Hf": 0.52}}, "Si_O_Si_bridges": 42, "oxygens_on_one_Si": 11, "O_O_bonds": 0}, "structure_from_the_learned_potentials": {"cell_angstrom": [10.5, 10.5, 29.0], "elements": "Si O Si Si Si O O O O Si O O Si O O O O O Si O O Si O O Si Si O Si O Si O O O O Si O O Si O Si O O O Si Si O Si Si Si O Si O O O Si O O O O O O O O Si O O O O O Si O O Hf O Hf O O O O O O Hf O O O Hf Hf O Hf O O Hf Hf Hf O O Hf O Hf O O Hf Hf Hf O Hf O O O Hf O O Hf Hf Hf O O O O O O Hf O O Hf O O O O O O O O O O Hf O O Hf Hf O O O O O O O Tb O O Tb Tb O Tb O O Tb O O Tb Ca O Ca", "tags": "0000100111000100000111001101100111011011100001101100001110011011110010002212121222122121222221112111211221222211221221211221112222211111121111111111111111111111111", "positions_angstrom": [[8.664, 9.329, 6.201], [10.185, 8.838, 6.14], [7.684, 6.596, 6.054], [7.259, 2.282, 8.48], [7.218, 0.321, 13.181], [2.057, 10.131, 6.122], [5.978, 1.662, 7.686], [0.633, 4.402, 12.293], [4.833, 8.419, 12.633], [2.797, 2.359, 9.08], [9.453, 3.037, 5.207], [3.985, 9.291, 7.597], [4.941, 5.082, 6.227], [9.663, 2.756, 10.815], [10.035, 4.465, 7.456], [1.264, 8.725, 8.186], [8.048, 9.364, 7.721], [1.68, 3.224, 8.254], [7.469, 8.053, 8.521], [3.915, 0.462, 12.24], [3.333, 7.448, 9.317], [3.086, 1.935, 12.124], [6.226, 5.941, 5.711], [8.746, 0.332, 5.591], [5.266, 4.337, 9.125], [4.891, 4.663, 12.066], [8.416, 2.32, 7.365], [8.748, 1.419, 11.047], [4.183, 3.155, 9.166], [5.539, 1.998, 6.141], [4.389, 0.881, 5.87], [9.054, 6.7, 15.762], [1.004, 7.589, 10.684], [7.694, 1.444, 9.782], [3.386, 0.126, 6.912], [2.422, 1.977, 10.61], [0.378, 4.97, 9.84], [2.026, 5.938, 6.075], [9.488, 0.029, 11.208], [4.921, 9.774, 11.743], [6.772, 3.757, 8.981], [6.88, 1.986, 5.218], [7.811, 8.13, 5.453], [4.512, 8.522, 8.899], [0.859, 4.606, 8.37], [7.914, 1.683, 12.497], [7.892, 5.309, 12.769], [1.22, 8.806, 6.564], [10.075, 4.285, 11.108], [5.077, 5.136, 10.517], [9.922, 4.499, 5.827], [8.8, 5.603, 5.432], [1.813, 5.718, 7.676], [5.887, 7.891, 8.38], [4.202, 7.315, 13.648], [8.747, 5.221, 11.379], [8.676, 4.482, 13.897], [4.932, 5.23, 7.831], [3.539, 5.602, 5.609], [10.425, 7.554, 13.344], [2.052, 1.87, 13.328], [0.9, 5.006, 5.311], [4.622, 9.48, 10.185], [1.776, 7.794, 9.366], [7.99, 8.044, 10.023], [7.589, 6.854, 13.203], [4.967, 3.49, 5.917], [1.839, 7.519, 5.822], [2.754, 7.912, 14.005], [8.409, 1.913, 5.794], [7.998, 6.759, 7.669], [3.024, 1.074, 8.155], [6.222, 5.268, 22.267], [7.334, 3.518, 21.976], [4.461, 10.347, 19.77], [10.055, 0.016, 21.779], [0.966, 3.299, 17.871], [7.664, 1.769, 23.79], [6.818, 5.475, 16.475], [4.855, 1.766, 23.742], [10.054, 3.511, 21.775], [3.558, 0.015, 23.365], [3.434, 8.685, 19.52], [2.086, 0.015, 21.973], [7.335, 0.02, 21.977], [0.385, 7.232, 15.556], [0.97, 1.765, 22.256], [8.279, 7.364, 18.849], [0.972, 8.766, 22.258], [2.414, 8.766, 23.788], [2.413, 1.768, 23.782], [8.81, 3.516, 23.363], [0.972, 5.264, 22.257], [10.428, 3.564, 19.541], [9.074, 4.941, 18.915], [9.494, 1.873, 15.067], [6.223, 8.77, 22.265], [6.217, 0.917, 14.283], [6.929, 8.783, 18.278], [0.607, 7.062, 17.594], [4.806, 0.018, 21.782], [4.472, 6.975, 19.718], [10.291, 6.92, 19.315], [8.809, 0.018, 23.365], [7.666, 5.267, 23.793], [2.065, 1.686, 17.877], [10.108, 1.766, 23.735], [4.856, 5.267, 23.741], [2.084, 7.016, 21.975], [6.22, 1.769, 22.266], [3.394, 1.538, 19.465], [3.973, 5.882, 12.753], [3.558, 7.015, 23.367], [3.556, 3.516, 23.366], [10.119, 0.153, 19.576], [10.053, 7.014, 21.775], [4.856, 8.765, 23.738], [0.362, 9.257, 15.468], [2.413, 5.265, 23.787], [0.464, 0.422, 17.819], [5.898, 1.701, 20.157], [8.812, 7.016, 23.366], [7.666, 8.772, 23.792], [0.868, 1.725, 20.127], [4.59, 3.409, 19.472], [6.088, 5.438, 20.173], [4.805, 7.016, 21.782], [10.108, 5.264, 23.732], [4.805, 3.516, 21.783], [2.085, 3.517, 21.97], [10.108, 8.761, 23.734], [5.667, 7.094, 18.106], [0.339, 8.787, 20.026], [5.982, 8.806, 20.147], [2.879, 0.844, 16.236], [7.254, 7.09, 15.255], [0.82, 5.32, 20.148], [7.334, 7.019, 21.982], [7.237, 1.632, 18.606], [7.24, 5.52, 18.507], [3.739, 5.219, 19.108], [8.942, 2.084, 19.452], [6.345, 3.579, 18.416], [5.106, 6.84, 14.899], [8.341, 10.247, 18.566], [4.119, 3.241, 12.199], [8.266, 9.753, 13.771], [4.983, 1.442, 16.114], [1.364, 5.605, 14.82], [3.91, 3.033, 17.542], [9.015, 8.504, 11.912], [9.182, 10.489, 15.96], [6.393, 4.573, 12.691], [4.656, 4.918, 16.388], [5.352, 3.381, 15.245], [5.635, 0.04, 18.1], [7.532, 2.848, 14.718], [7.277, 1.657, 16.654], [7.248, 8.799, 16.29], [1.497, 6.365, 12.74], [2.018, 10.239, 14.392], [6.473, 10.166, 11.885], [0.463, 3.468, 14.36]]}, "structure_after_r2SCAN": {"cell_angstrom": [10.5, 10.5, 29.0], "elements": "Si O Si Si Si O O O O Si O O Si O O O O O Si O O Si O O Si Si O Si O Si O O O O Si O O Si O Si O O O Si Si O Si Si Si O Si O O O Si O O O O O O O O Si O O O O O Si O O Hf O Hf O O O O O O Hf O O O Hf Hf O Hf O O Hf Hf Hf O O Hf O Hf O O Hf Hf Hf O Hf O O O Hf O O Hf Hf Hf O O O O O O Hf O O Hf O O O O O O O O O O Hf O O Hf Hf O O O O O O O Tb O O Tb Tb O Tb O O Tb O O Tb Ca O Ca", "tags": "0000100111000100000111001101100111011011100001101100001110011011110010002212121222122121222221112111211221222211221221211221112222211111121111111111111111111111111", "positions_angstrom": [[8.664, 9.329, 6.201], [10.185, 8.838, 6.14], [7.684, 6.596, 6.054], [7.259, 2.282, 8.48], [7.224, 0.457, 13.042], [2.057, 10.131, 6.122], [5.978, 1.662, 7.686], [0.625, 4.412, 12.294], [4.907, 8.556, 12.53], [2.807, 2.373, 9.067], [9.453, 3.037, 5.207], [3.985, 9.291, 7.597], [4.941, 5.082, 6.227], [9.698, 2.842, 10.662], [10.035, 4.465, 7.456], [1.264, 8.725, 8.186], [8.048, 9.364, 7.721], [1.68, 3.224, 8.254], [7.469, 8.053, 8.521], [3.925, 0.575, 12.177], [3.327, 7.463, 9.34], [3.122, 2.058, 12.09], [6.226, 5.941, 5.711], [8.746, 0.332, 5.591], [5.277, 4.345, 9.117], [4.939, 4.769, 12.027], [8.416, 2.32, 7.365], [8.826, 1.496, 10.965], [4.199, 3.159, 9.16], [5.539, 1.998, 6.141], [4.389, 0.881, 5.87], [9.028, 7.036, 15.663], [0.982, 7.685, 10.691], [7.727, 1.437, 9.75], [3.386, 0.126, 6.912], [2.412, 2.05, 10.603], [0.456, 5.038, 9.844], [2.026, 5.938, 6.075], [9.616, 0.139, 11.137], [4.939, 9.91, 11.649], [6.778, 3.755, 8.983], [6.88, 1.986, 5.218], [7.811, 8.13, 5.453], [4.512, 8.522, 8.899], [0.859, 4.606, 8.37], [7.982, 1.794, 12.386], [7.94, 5.471, 12.681], [1.22, 8.806, 6.564], [10.105, 4.339, 11.078], [5.1, 5.205, 10.47], [9.922, 4.499, 5.827], [8.8, 5.603, 5.432], [1.813, 5.718, 7.676], [5.887, 7.891, 8.38], [4.21, 7.484, 13.518], [8.787, 5.294, 11.3], [8.722, 4.721, 13.854], [4.932, 5.23, 7.831], [3.539, 5.602, 5.609], [10.442, 7.591, 13.264], [2.13, 2.029, 13.327], [0.9, 5.006, 5.311], [4.588, 9.562, 10.118], [1.781, 7.843, 9.387], [7.984, 8.062, 10.016], [7.599, 7.021, 13.034], [4.967, 3.49, 5.917], [1.839, 7.519, 5.822], [2.748, 8.07, 13.803], [8.409, 1.913, 5.794], [7.998, 6.759, 7.669], [3.024, 1.074, 8.155], [6.111, 5.602, 21.994], [7.223, 3.852, 21.703], [4.366, 10.645, 19.502], [9.944, 0.35, 21.506], [0.84, 3.563, 17.551], [7.553, 2.103, 23.517], [6.804, 5.748, 16.257], [4.744, 2.1, 23.469], [9.943, 3.845, 21.502], [3.447, 0.349, 23.092], [3.355, 8.99, 19.212], [1.975, 0.349, 21.7], [7.224, 0.354, 21.704], [0.39, 7.43, 15.41], [0.859, 2.099, 21.983], [8.2, 7.693, 18.612], [0.861, 9.099, 21.985], [2.302, 9.1, 23.515], [2.302, 2.102, 23.509], [8.699, 3.849, 23.09], [0.861, 5.598, 21.984], [10.343, 3.89, 19.246], [9.005, 5.266, 18.646], [9.452, 2.04, 14.902], [6.112, 9.104, 21.992], [6.204, 1.078, 14.106], [6.842, 9.095, 18.034], [0.61, 7.349, 17.445], [4.695, 0.352, 21.51], [4.394, 7.28, 19.438], [10.196, 7.239, 19.108], [8.698, 0.352, 23.092], [7.555, 5.6, 23.52], [1.978, 1.966, 17.679], [9.996, 2.1, 23.462], [4.745, 5.601, 23.468], [1.973, 7.349, 21.702], [6.108, 2.103, 21.993], [3.294, 1.838, 19.272], [4.032, 6.005, 12.686], [3.447, 7.348, 23.094], [3.445, 3.849, 23.093], [10.017, 0.474, 19.324], [9.942, 7.348, 21.502], [4.745, 9.099, 23.465], [0.37, 9.441, 15.28], [2.302, 5.599, 23.514], [0.355, 0.696, 17.566], [5.799, 2.032, 19.894], [8.701, 7.35, 23.093], [7.555, 9.106, 23.519], [0.784, 2.052, 19.836], [4.487, 3.699, 19.226], [5.996, 5.781, 19.914], [4.694, 7.35, 21.509], [9.997, 5.598, 23.459], [4.694, 3.85, 21.51], [1.974, 3.851, 21.697], [9.997, 9.095, 23.461], [5.603, 7.405, 17.842], [0.252, 9.121, 19.783], [5.878, 9.124, 19.889], [2.806, 1.021, 16.116], [7.248, 7.363, 15.067], [0.739, 5.624, 19.887], [7.223, 7.353, 21.709], [7.149, 1.958, 18.366], [7.173, 5.845, 18.259], [3.691, 5.525, 18.766], [8.858, 2.419, 19.185], [6.213, 3.913, 18.151], [5.089, 7.09, 14.799], [8.248, 10.566, 18.34], [4.163, 3.35, 12.14], [8.236, 9.852, 13.624], [4.898, 1.688, 15.884], [1.426, 5.766, 14.778], [3.784, 3.271, 17.313], [9.098, 8.61, 11.823], [9.174, 10.671, 15.824], [6.459, 4.678, 12.619], [4.595, 5.185, 16.237], [5.276, 3.64, 15.03], [5.556, 0.355, 17.85], [7.481, 3.058, 14.511], [7.192, 1.978, 16.44], [7.179, 9.091, 16.073], [1.532, 6.395, 12.663], [2.041, 10.394, 14.274], [6.476, 10.349, 11.729], [0.492, 3.601, 14.418]]}, "notes_on_the_results": {"known_limit": "Where our DFT code holds a lanthanide's 4f shell in the core, it uses pslibrary's PAW files with an added f projector. That projector was set by agreement with VASP, so a repeat in VASP isn't wholly independent. "}, "run_times": ["melt and quench of 2 cells with the learned potential PET-MAD, 64 runs (163 atoms): 2,043 to 5,479 s each on 4 vCPUs (AMD EPYC, Intel Xeon).", "r²SCAN relaxation in our DFT code, 127 runs (163 atoms): 131 to 1,026 s each on 16 vCPUs (AMD EPYC, Intel Xeon).", "HSE06 single point in our DFT code, 4 runs (163 atoms): 568 to 912 s each on 16 vCPUs (AMD EPYC, Intel Xeon)."]}